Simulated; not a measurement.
{"formula": "MnSn2TeO8", "space_group": "Cmmm", "property": "Mössbauer parameters", "of": {"nucleus": "119Sn"}, "method": {"name": "r²SCAN", "program": "dft", "known_error": "In our tests its isomer shifts missed 27 measured ones by 0.12 mm/s on average, and its splittings were typically a quarter off, and too large for tin(II)."}, "notes": ["The parameters are for atoms at rest. Velocities are for the γ ray of 23.87 keV. They are calculated without the U, on the structure and in the magnetic order that r²SCAN+U gave. The splitting has the sign of eQVzz, for the excited level's tabulated quadrupole moment Q of −132 mb (Stone, IAEA, INDC(NDS)-0833, 2021).", "The hyperfine field rests on the calculated magnetic order, leaves out its orbital and dipolar parts, and isn't given as a value. At Sb in Pd₂MnSb it was 15% too large (Phys. Rev. C 13, OSTI 7362589).", "The isomer shift is against CaSnO₃ or SnO₂, from the density at the nucleus by a straight line that is fitted to the measured shifts of 27 sites. How well it ranks similar crystals hasn't been tested.", "Spin–orbit coupling is left out, which can move the gradients at and beside Sn and Te. In our tests it moved some heavy elements' by next to nothing, and Bi's in Bi₂Se₃ by over half.", "The gradients are those of the magnetic state, whose order, uneven filling of the orbitals or slight distortion can give a site a gradient or an asymmetry that the structure's symmetry forbids.", "The remaining notes are on the crystal's structure and ground state.", "r²SCAN+U can choose the wrong magnetic order, or give one to a crystal that really has none."], "caution": "The crystal's structure or ground state is in some doubt; see the notes after the results.", "values": {"sites": {"Sn": {"isomer_shift_mm_per_s": 0.22, "quadrupole_splitting_mm_per_s": 0.56, "Vzz_1e21_V_per_m2": -6.73, "asymmetry": 0.03, "Vzz_axis": "along c", "contact_hyperfine_field_T": null}}}, "structure": {"cell": {"a": 6.674, "b": 6.681, "c": 6.418}, "sites": [["Mn", "2a", 0, 0, 0], ["Sn", "4l", 0, 0.5, 0.2448], ["Te", "2d", 0, 0, 0.5], ["O", "4g", 0.3073, 0, 0], ["O", "4h", 0.2972, 0, 0.5], ["O", "8n", 0, 0.1909, 0.2769]], "relaxed_in": "r²SCAN+U (U = 1.7 eV on Mn)", "starting_structure": "a calculated one from the Alexandria database"}, "ground_state": {"method": "r²SCAN+U", "program": "dft", "energy_above_hull_meV_per_atom": 50, "magnetic_order": "antiferromagnetic", "kind_of_order_is_decided_in_this_method": false}, "notes_on_the_results": {"notes": ["At Sn the calculation gives a contact hyperfine field of size 8.5 T.", "By Löwdin's projections, Sn's valence shell holds 0.84 s and 1.44 p electrons, of which the p orbital along the axis of Vzz holds 0.48 electrons, and the two across it 0.48 each on average. These counts move charge from anions to cations, so they compare only between sites with like neighbours, and to about 0.03 electron. In our tests an imbalance of under 0.2 electron followed the gradient poorly. In a few test crystals an s electron was worth about +3.6 mm/s of shift, and a p electron −0.4.", "The remaining notes are on the crystal's structure and ground state.", "The magnetic order is undecided, since the lowest states are too close to rank with confidence.", "The electrons with a U may settle in several states, and this is the lowest that a search found in this cell.", "The crystal comes out as a metal with its U, which suits insulators: a U favours moments, and an order of charges or orbitals that would open a gap can be missed."]}, "run_times": {"this_property": ["r²SCAN single point (24 atoms, 36 k-points, spin-polarised): 42 s on 4 vCPUs (AMD EPYC).", "r²SCAN single point, 2 runs (24 atoms, 336 k-points, spin-polarised): 62 to 71 s each on 16 vCPUs (AMD EPYC).", "r²SCAN single point with electric field gradients, 2 runs (24 atoms, spin-polarised): 60 s (336 k-points) and 98 s (640 k-points) on 16 vCPUs (AMD EPYC).", "Together these used 80 vCPU-minutes."]}}